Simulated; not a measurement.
{"formula": "NaCu2(SeO4)2(OH)2", "space_group": "C2/m", "property": "orbital make-up of the electronic states", "method": {"name": "r²SCAN, with Löwdin's projections of the states", "program": "our DFT code", "known_error": "In our tests on 61 crystals, our DFT code and VASP agreed within 0.05 eV on a centre and 1 point on a share nine times in ten, but another choice of orbitals often changes a share by 10 to 60% of itself, and typically moves a centre by 0.1 eV, or by 0.3 for an early metal's d and 0.7 for a metal's p."}, "notes": ["Our DFT code projects the states on free atoms' orbitals, made orthogonal by Löwdin's method, and our own script averages over energy, so counts and shares are approximate.", "A shell's centre is the mean energy of the middle 80% of its filled states, over all its element's atoms, and its marks are the means around their 10% and 90% points. Its count includes its share of the bonds, so a formally empty shell has one too.", "What a shell has below the lowest energy that is counted, as in the 2s bands of N, O and F, is left out, so its count can be short.", "Energies are from the valence-band top, and states are counted down to −12 eV. A shell may have gaps between its marks, so its centre is a mean and needn't be a level. Weight in a distant band can pull a mark far out, and the centre too.", "The shares of the highest filled and the lowest empty state are means over any states that are degenerate with them. Those within 0.3 eV can differ, since a flatter band nearby can outweigh that state.", "The rest of the states lies in shells that aren't named, such as most elements' outer s, or in no orbital, as between the atoms. Most metals' empty p shells aren't projected on, so their neighbours' counts and shares take in part of that weight.", "These states are calculated without spin–orbit coupling, which would split Se 4p.", "The remaining notes are on the crystal's structure and ground state.", "r²SCAN can choose the wrong magnetic order, or give one to a crystal that really has none."], "caution": "The crystal's structure or ground state is in some doubt; see the notes after the results.", "structure": {"cell": {"a": 9.378, "b": 6.237, "c": 7.801, "beta": 121.89}, "sites": [["Na", "2a", 0, 0, 0], ["Cu", "4f", 0.25, 0.25, 0.5], ["H", "4i", 0.2112, 0, 0.698], ["Se", "4i", 0.4151, 0, 0.1946], ["O", "4i", 0.1718, 0, 0.5538], ["O", "4i", 0.2759, 0, 0.9558], ["O", "4i", 0.3194, 0, 0.3201], ["O", "8j", 0.0364, 0.2813, 0.2493]], "relaxed_in": "r²SCAN", "starting_structure": "a calculated one from the Materials Project"}, "values": {"filled_shells": {"Cu 3d": {"electrons_per_atom": 9.1, "centre_eV": -2.59, "lower_mark_eV": -5.5, "upper_mark_eV": -0.8}, "H 1s": {"electrons_per_atom": 0.3, "centre_eV": -6.87, "lower_mark_eV": -8.1, "upper_mark_eV": -3.6}, "Se 4p": {"electrons_per_atom": 1.4, "centre_eV": -6.45, "lower_mark_eV": -7.6, "upper_mark_eV": -3.7}, "O 2p": {"electrons_per_atom": 4.9, "centre_eV": -3.56, "lower_mark_eV": -7.2, "upper_mark_eV": -1.3}}, "shares_within_0.3_eV_of_the_valence_band_top_percent": {"Cu 3d": 49, "O 2p": 46, "the rest": 4}, "shares_within_0.3_eV_of_the_conduction_band_bottom_percent": {"O 2p": 52, "Cu 3d": 41, "Se 4p": 1, "the rest": 5}, "shares_of_the_highest_filled_state_percent": {"O 2p": 63, "Cu 3d": 34, "the rest": 3}, "shares_of_the_lowest_empty_state_percent": {"O 2p": 53, "Cu 3d": 40, "Se 4p": 1, "the rest": 6}, "other_spins_edge_below_the_valence_band_top_eV": 0.19, "other_spins_edge_above_the_conduction_band_bottom_eV": 0.1, "top_and_bottom_have_opposite_spins": false}, "ground_state": {"method": "r²SCAN", "program": "our DFT code", "energy_above_hull_meV_per_atom": 26, "magnetic_order": "ferromagnetic", "kind_of_order_is_decided_in_this_method": false}, "notes_on_the_results": {"notes": ["The remaining notes are on the crystal's structure and ground state.", "The magnetic order is undecided, since an order that lay near or below parallel spins in rougher runs has no final run on this structure.", "A distortion to a lower symmetry strains the crystal by up to 1.2% and shifts atoms by up to 0.06 Å, which is averaged out in the structure that is given.", "Without a U, the gap in r²SCAN of a compound with moments on an open d shell can be several times too narrow."]}, "run_times": {"this_property": ["Our DFT code, r²SCAN single point with density of states (34 atoms, 90 k-points, 480-point k-mesh for the density of states, spin-polarised): 5.8 min on 16 vCPUs (Intel Xeon)."]}}